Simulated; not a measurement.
{"property": "capture of carriers at a defect's level", "host": "β-Ga₂O₃", "formula": "Ga2O3", "space_group": "C2/m", "defect": "Hf on a site of Ga next to N on a site of O", "symbol": "Hf_Ga–N_O", "level": "(+3/+2)", "lies_on": "site 1 of O's 3 kinds (3 Ga at a mean 1.91 Å in the crystal) and site 2 of Ga's 2 kinds (6 O at a mean 2.00 Å in the crystal)", "method": "Every value is calculated by DFT, and not measured, in our plane-wave PAW DFT code. Each is under its method's name: the screened hybrid HSE06; DD-r²SCAN, which is r²SCAN with a share of 1/ε∞ = 0.265 of unscreened exact exchange; the middle-range hybrid HISS; or plain r²SCAN, whose gap is too narrow. The cell has 170 sites, on r²SCAN's lattice, with one mean-value k-point and smooth cutoffs centred on 510 eV (HSE06 and HISS) and 540 eV (DD-r²SCAN and r²SCAN). Each charge's start came from a search of many sites, shapes and spins in r²SCAN and HSE06, on an earlier build. HSE06 relaxed those starts. To find two states that a downhill path joins, one charge's structure is then given the other charge and relaxed. Each method relaxed both states at those spins, and followed each along the line through the minima, with closed shells kept unpolarised. Lower electronic states were searched for at both minima's structures, and not at the other points. The points take a looser SCF tolerance than the default, which moved a test's energy by under 0.2 meV. Where the carrier leaves its orbital on the defect, the difference of the two curves is extended as a straight line. Levels have Kumagai and Oba's correction (Phys. Rev. B 89, 195205), and count from that method's own band edges. The ions beyond the cell are added, as a second vibration that a point charge displaces, to the relaxation energies, Huang–Rhys factors, light, barriers and cross-sections. Cross-sections follow Alkauskas, Yan and Van de Walle (Phys. Rev. B 90, 075202), on each method's anharmonic curves. All take HSE06's electron–phonon coupling with the bands within 26 meV of the edge, uncorrected for the cell's charge, and a point charge's Sommerfeld factor at HSE06's harmonic mean mass. That analysis is by our own code. There is no spin–orbit coupling, dispersion term, vibrational entropy or narrowing of the gap by vibrations.", "lab_check": {"result": "This kind missed most of the marks that were set before it was compared with measurements. Only its levels passed. The figures are HSE06's, mostly for Si, Ge and GaN, and no gate oxide or silicon nitride was checked.", "levels": "Passed in HSE06 and DD-r²SCAN, and missed in the other two. 55 of 57 were found, and missed by 0.13 eV on average (10% of the gap), and by up to 0.67. DD-r²SCAN's missed by 0.13, HISS's by 0.18 and r²SCAN's by 0.28. Differences within a host missed by 0.14 eV, which is 90% of their mean size, though those over 0.2 eV had the right sign in 93% of pairs. The only three in oxides (Ga₂O₃ and ZnO) were all about 0.4 eV too shallow (34 to 71% of their depth). HSE06's gaps of GaN and AlN are 8% too narrow, and the other hybrids' 5 to 16% too wide. Oxides' gaps may be further off.", "relaxation_energies": "Missed. 20 were too large by 0.17 eV on average (53% of the measured mean), as an offset and not a factor, and the other hybrids' were larger still. In GaN about 0.07 eV of that comes from how the measured ones are defined. Changes within a host were good to 28%, and those over 0.1 eV had the right sign in 96% of pairs. Ten phonon energies were 37% too low, largely as they leave out the ions beyond the cell.", "light": "Missed. All 16 energies were too low, by 0.45 eV on average (17%; DD-r²SCAN's missed by 12% and HISS's by 11%) and by up to 1.3 in ZnO, though changes over 0.2 eV within a host all had the right sign. Ten widths in GaN were within 11% on average, but their order was unreliable.", "cross_sections": "Missed badly. 30 of 44 got a value. The 16 that release under three times their relaxation energy were off by a median factor of 10, and by up to 10⁵. The other 14 were off by a median factor of about 6,000, and by up to 10¹⁰ or more, nearly all too low, as were all 7 at attractive centres.", "barriers": "Missed. The cross-sections' own had a value for only 11, which missed by 0.02 eV on average, or as much as their size. Of the 16 classical barriers on the curves, 8 were under 0.1 eV, and the rest were 0.12 to 2.3 eV. So a high barrier or a small cross-section here doesn't show that the real capture is slow."}, "known_error": "A random sample, of 69 levels of 25 defects, was repeated in HSE06 in a cell about twice as large, at one k-point. In gaps over 2 eV the levels moved by 0.3% of the gap on average, the relaxation energies by 1.5% of their mean and the barriers by 5% of theirs. In narrower gaps those were 1.3%, 7% and 27%, the last mostly in a few cases. Cross-sections typically moved under twofold, but at worst by over 10⁵ (in Ge). By the later, fuller set of those repeats, about one in nine distances between the minima, and one in seven Huang–Rhys factors, moved by 10% or more. Searching 26 crossings in all coordinates changed their barriers by about 20% of their mean, and lowered 5 by over 0.1 eV. In a small cell, VASP's HSE06 repeated 172 sums of the two relaxation energies to 0.3% of their mean in the wider gaps, and to 0.5% in the narrower. In one more it ended in another electronic state, and was 55% higher. A barrier that rests on an extended curve is rough. Searching 61 defects again, with three times the random moves, found a lower state at 7 of their 183 stable charges (4%).", "definitions": "Q is the mass-weighted distance along the straight line from the higher charge's minimum (x = 0) to the lower's (x = 1). A charge's relaxation energy is its energy at the other's structure above its own minimum. Its phonon energy is from the cell's curvature along Q about that minimum, and its Huang–Rhys factor counts the phonons in its relaxation. A barrier on the curves is the least classical energy at which the two states meet, with the carrier at its band's edge. Tunnelling or a crossing off the line can make a real activation energy far lower, and a repulsive centre's field adds to it. Marcus's is (released − λ)²/4λ, for the mean relaxation energy λ, where the two are within twofold. A capture is inverted if it releases more than the final charge's relaxation energy. Light's energies are vertical ones, between the level and that band's edge. They're given where they lie in the gap and both charges keep the carrier on the defect, and don't show that it glows. A width is at half height, for a Gaussian. It takes one vibration along the line for all those in the cell, and so is narrower than they would give wherever soft and stiff ones both take part. A cross-section is for direct capture by many phonons alone, into one final structure, and is the coefficient over √(3kT/m), with the density-of-states mass. It leaves out capture through excited or hydrogen-like states, other vibrations, Auger capture and light, so a real one can be far larger. The carrier is taken to be in its band, though many oxides trap holes by themselves. A host's atom between the sites, with an empty site beside it, has sometimes just swung aside by about 1 Å, with its bonds whole. A small v is a vacancy.", "notes_with_values_in_HSE06_unless_they_name_another_method": ["In this host HSE06 traps a hole with no defect, about 0.24 eV from its band's edge. So a defect binds one only by as much as its level is deeper than that.", "Some of these results are doubtful; see the notes after them."], "band_gap_eV": {"HSE06": 4.21, "DD-r²SCAN": 5.54, "HISS": 5.39, "r²SCAN": 3.02}, "level_above_valence_band_eV": {"HSE06": 1.67, "DD-r²SCAN": 2.44, "HISS": 2.37, "r²SCAN": 0.76}, "distance_between_the_minima_u½Å": {"HSE06": 2.93, "DD-r²SCAN": 2.97, "HISS": 3.0, "r²SCAN": 2.82}, "longest_move_of_an_atom_Å": {"HSE06": 0.15, "DD-r²SCAN": 0.15, "HISS": 0.15, "r²SCAN": 0.14}, "part_of_each_relaxation_energy_from_ions_beyond_the_cell_eV": 0.3, "states": [{"charge": 3, "net_spin_μB": 1, "structure_in_HSE06": "One Hf lies on a 6-fold site of Ga, with 5 O at 2.00 to 2.13 Å and 1 N at 2.24 Å. One N lies 0.98 Å from a 3-fold site of O, with 1 O at 1.34 Å, 1 Ga at 1.97 Å and 1 Hf at 2.24 Å. Those two atoms are 2.24 Å apart. Of the host's other atoms, these have drawn apart: Ga–O from 1.94 to 3.02 Å.", "relaxation_energy_eV": {"HSE06": 1.37, "DD-r²SCAN": 1.45, "HISS": 1.48, "r²SCAN": 1.24}, "phonon_energy_meV": {"HSE06": 33, "DD-r²SCAN": 34, "HISS": 34, "r²SCAN": 33}, "Huang_Rhys_factor": {"HSE06": 36.0, "DD-r²SCAN": 38.0, "HISS": 39.0, "r²SCAN": 33.0}}, {"charge": 2, "net_spin_μB": 0, "structure_in_HSE06": "One Hf lies on a 6-fold site of Ga, with 5 O at 2.02 to 2.17 Å and 1 N at 2.07 Å. One N lies 0.89 Å from a 3-fold site of O, with 1 O at 1.48 Å, 1 Ga at 1.90 Å and 1 Hf at 2.07 Å. Those two atoms are 2.07 Å apart. Of the host's other atoms, these have drawn apart: Ga–O from 1.94 to 2.91 Å.", "relaxation_energy_eV": {"HSE06": 1.39, "DD-r²SCAN": 1.46, "HISS": 1.48, "r²SCAN": 1.31}, "phonon_energy_meV": {"HSE06": 33, "DD-r²SCAN": 34, "HISS": 34, "r²SCAN": 33}, "Huang_Rhys_factor": {"HSE06": 36.0, "DD-r²SCAN": 38.0, "HISS": 39.0, "r²SCAN": 34.0}}], "electron_capture": {"reaction": "Hf_Ga–N_O(+3) + e⁻ → Hf_Ga–N_O(+2)", "centre": "attractive", "energy_released_eV": {"HSE06": 2.54, "DD-r²SCAN": 3.1, "HISS": 3.02, "r²SCAN": 2.26}, "Marcus's_barrier_eV": {"HSE06": 0.24, "DD-r²SCAN": 0.46, "HISS": 0.4, "r²SCAN": 0.19}, "emitted_light_eV": {"HSE06": 1.16, "DD-r²SCAN": 1.64, "HISS": 1.53, "r²SCAN": 0.96}, "its_width_at_0_K_eV": {"HSE06": 0.57, "DD-r²SCAN": 0.58, "HISS": 0.58, "r²SCAN": 0.55}, "absorbed_light_that_frees_the_carrier_eV": {"HSE06": 3.92, "DD-r²SCAN": 4.55, "HISS": 4.5}, "doubts_on_the_cross_section": "An attractive centre often captures much faster through its hydrogen-like states.", "direct_multiphonon_cross_section_at_300_K_cm²": {"HSE06": 5.5e-17, "DD-r²SCAN": 1.8e-19, "HISS": 9.7e-19, "r²SCAN": 2.9e-16}, "its_range_among_the_hybrids_in_decades": 2.5, "in_HSE06": {"coupling_eV_per_u½Å": 0.013, "coupling_taken_at": "Hf_Ga–N_O(+2)", "Sommerfeld_factor_at_300_K": 23.0, "coefficient_at_300_K_cm³_per_s": 1.2e-09, "cross_section_cm²": {"150 K": 2.2e-17, "450 K": 1.4e-16}, "its_activation_energy_near_300_K_eV": 0.05}}, "hole_capture": {"reaction": "Hf_Ga–N_O(+2) + h⁺ → Hf_Ga–N_O(+3)", "centre": "repulsive", "energy_released_eV": {"HSE06": 1.67, "DD-r²SCAN": 2.44, "HISS": 2.37, "r²SCAN": 0.76}, "barrier_on_the_curves_eV": {"HSE06": 0.02, "r²SCAN": 0.05}, "Marcus's_barrier_eV": {"HSE06": 0.01, "DD-r²SCAN": 0.17, "HISS": 0.13, "r²SCAN": 0.05}, "emitted_light_eV": {"HSE06": 0.29, "DD-r²SCAN": 0.99, "HISS": 0.89}, "its_width_at_0_K_eV": {"DD-r²SCAN": 0.58, "HISS": 0.59}, "absorbed_light_that_frees_the_carrier_eV": {"HSE06": 3.05, "DD-r²SCAN": 3.9, "HISS": 3.86, "r²SCAN": 2.07}, "doubts_on_the_cross_section": "A point charge overstates the repulsion of so heavy or weakly screened a carrier.", "direct_multiphonon_cross_section_at_300_K_cm²": {"HSE06": 3.5e-24, "DD-r²SCAN": "under 1e-24", "HISS": "under 1e-24", "r²SCAN": "under 1e-24"}, "in_HSE06": {"coupling_eV_per_u½Å": 0.0073, "coupling_taken_at": "Hf_Ga–N_O(+3)", "Sommerfeld_factor_at_300_K": 2.8e-09, "coefficient_at_300_K_cm³_per_s": 2.1e-17, "cross_section_cm²": {"150 K": "under 1e-24", "450 K": 5.6e-23}, "its_activation_energy_near_300_K_eV": 0.19}}, "agreement_between_methods": {"the_level_lies": {"in the gap's lower half": "HSE06, DD-r²SCAN, HISS and r²SCAN"}, "the_lower_barrier_on_the_curves_is": {"the hole's": "HSE06, DD-r²SCAN, HISS and r²SCAN"}, "the_electron's_capture_is": {"inverted": "HSE06, DD-r²SCAN, HISS and r²SCAN"}, "the_hole's_capture_is": {"inverted": "HSE06, DD-r²SCAN and HISS", "not inverted": "r²SCAN"}, "range_of_λ_among_the_hybrids_as_percent_of_its_mean": 7}, "atoms_in_HSE06": {"orbital_that_takes_the_carrier": "By Löwdin's projections at x = 0.5 and one k-point, which can make like atoms differ, it has 56% on N1 (mostly p), 20% on O1 (mostly p) and 7% on Hf1 (mostly d), and 1% on the half of the atoms that is furthest from the defect.", "bonds_and_near_distances_that_change_most_Å_from_+3_to_+2": ["Ga3–O1 2.285 → 2.106", "Hf1–N1 2.236 → 2.071", "N1–O1 1.336 → 1.478", "O4–Hf1 2.030 → 2.129", "O7–Ga4 2.219 → 2.129", "Ga2–O1 1.981 → 1.911"], "columns": "atom | place at x = 0, in Å from the defect's middle | move to x = 1, in Å | moments at x = 0 and 1, in μB | Bader charges likewise", "nearest_atoms": ["Hf1 | -0.52 -0.52 0.84 | 0.06 0.07 -0.12 | 0.03 0.00 | 2.74 2.70", "N1 | 0.52 0.52 -0.84 | -0.03 0.08 0.06 | 0.59 0.00 | -0.55 -0.97", "O1 | 1.75 0.12 -1.17 | 0.06 -0.02 -0.07 | 0.25 0.00 | -0.80 -0.93", "Ga1 | -0.55 1.07 -2.40 | 0.01 -0.02 0.08 | 0.02 0.00 | 1.92 1.91", "O2 | -2.45 -0.39 0.34 | 0.01 0.00 0.00 | 0.00 0.00 | -1.35 -1.36", "O3 | -0.14 -2.05 -0.42 | 0.01 -0.04 -0.01 | 0.02 0.00 | -1.34 -1.34", "O4 | -0.63 -1.97 2.26 | 0.02 0.00 -0.05 | 0.00 0.00 | -1.35 -1.36", "O5 | 1.46 -0.41 1.59 | 0.02 0.00 -0.01 | 0.00 0.00 | -1.36 -1.37", "O6 | -0.66 1.18 2.12 | 0.02 0.00 0.02 | 0.01 0.00 | -1.37 -1.37", "Ga2 | 2.86 -0.34 0.41 | -0.03 0.02 -0.09 | 0.01 0.00 | 1.97 1.98", "Ga3 | 2.67 1.27 -2.92 | -0.06 -0.03 0.10 | 0.00 0.00 | 2.04 2.05", "O7 | 1.38 2.58 1.40 | 0.03 0.05 0.05 | 0.01 0.00 | -1.34 -1.34", "Ga4 | 1.29 4.21 2.90 | 0.00 -0.02 -0.01 | 0.00 0.00 | 2.05 2.05"]}, "curves_in_HSE06": {"columns": "x | Q in u½Å | the cell's energy in eV above its own minimum, of Hf_Ga–N_O(+3) | of Hf_Ga–N_O(+2). Brackets mark a point that the curve leaves out, as one charge's electrons are changing their state there or before it, and a dash one that wasn't obtained.", "points": ["-1.49 | -4.36 | 2.606 | (5.620)", "-1.10 | -3.23 | 1.406 | (4.359)", "-0.73 | -2.13 | 0.606 | 3.137", "-0.36 | -1.05 | 0.144 | 1.984", "0.00 | 0.00 | 0.000 | 1.091", "0.25 | 0.73 | 0.069 | 0.620", "0.50 | 1.46 | 0.274 | 0.278", "0.75 | 2.20 | 0.611 | 0.070", "1.00 | 2.93 | 1.077 | 0.000", "1.35 | 3.96 | 1.947 | 0.145", "1.72 | 5.03 | (2.884) | 0.608", "2.08 | 6.09 | – | 1.409", "2.45 | 7.18 | – | 2.610"]}, "host_crystal": {"primitive_cell_Å": ["0.0000 3.0398 0.0000", "-1.3888 0.0000 5.6410", "6.1283 -1.5199 0.0022"], "supercell_matrix": [[-2, -2, -1], [-4, 1, 0], [1, -1, -2]], "nearest_image_Å": 12.6, "means_over_directions_in_r²SCAN": {"optical_permittivity": 3.78, "static_permittivity": 11.0, "mean_longitudinal_optical_phonon_meV": 80}, "masses_of_one_band_and_valley_in_HSE06": {"electron": {"density_of_states": 0.27, "harmonic_mean": 0.27}, "hole": {"density_of_states": 3.7, "harmonic_mean": 3.6}}}, "notes_on_the_results": {"notes_with_values_in_HSE06_unless_they_name_another_method": ["This Hf_Ga–N_O(+2) lies 0.72 eV above the lowest that was found at that charge, which lies on site 2 of Ga's 2 kinds (6 O at a mean 2.00 Å in the crystal) and site 3 of O's 3 kinds (3 Ga at a mean 1.87 Å in the crystal). The level between the two charges' lowest states, which needs a change of site, is at 0.94 eV from the valence band's edge.", "In the search for starts this pair at +3 and +2 lay above its separated parts at every Fermi level, so there it isn't bound, and would last only while they can't move."]}, "run_times": ["HSE06 relaxation and search for lower electronic states in our DFT code, 4 runs (170 atoms): 22 to 50 s each on one H100.", "HSE06 in our DFT code: both charges' relaxations, the points of both curves, and the searches for lower electronic states (170 atoms): 233 s on one H100.", "HSE06 relaxation of the perfect supercell, and band edges in the primitive cell, in our DFT code (170 atoms): 19 s on one H200.", "HSE06 electron–phonon couplings with the band edges in our DFT code (170 atoms): 168 s on one H100.", "DD-r²SCAN in our DFT code: both charges' relaxations, the points of both curves, and the searches for lower electronic states (170 atoms): 290 s on one H100.", "DD-r²SCAN relaxation of the perfect supercell, and band edges in the primitive cell, in our DFT code (170 atoms): 17 s on one H200.", "HISS in our DFT code: both charges' relaxations, the points of both curves, and the searches for lower electronic states (170 atoms): 356 s on one H100.", "HISS relaxation of the perfect supercell, and band edges in the primitive cell, in our DFT code (170 atoms): 51 s on one H200.", "r²SCAN in our DFT code: both charges' relaxations, the points of both curves, and the searches for lower electronic states (170 atoms): 1,073 s on 32 vCPUs (AMD EPYC 9755).", "r²SCAN relaxation of the perfect supercell, and band edges in the primitive cell, in our DFT code (170 atoms): 20 s on 32 vCPUs (AMD EPYC)."]}